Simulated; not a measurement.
{"formula": "In2Se3", "space_group": "C2/m", "property": "phonon spectrum", "method": {"name": "harmonic phonons by finite displacements in r²SCAN+rVV10", "program": "The DFT code for the forces and phonopy 4.13 for the interpolation, with our own scripts for the force constants and sums", "known_error": "In our tests of r²SCAN on insulators without moments, the highest optical frequency at Γ, without any longitudinal shift, was typically 1.3% from the measured one (91 crystals) and the entropy at 298 K 1.2% (62), with nine in ten within about 6 and 4%, but one soft polar mode was 30% too low."}, "notes": ["The force constants are from frozen waves at 6 distinct wavevectors, on a superlattice that is at least 13 Å across.", "The LO–TO splitting is from Born charges and ε∞ found by perturbation theory with r²SCAN.", "The optical frequencies at Γ are without the shift of the longitudinal modes.", "The sums over the modes are given whether or not the crystal survives to each temperature, and leave out anharmonicity and thermal expansion.", "An instability between the calculated wavevectors could be missed, as could a weak one to a uniform strain.", "The Debye temperature is that of a Debye spectrum with the same mean frequency, and can lie far from the usual one, which rests on the sound waves.", "Wavevectors q are in the reciprocal axes of the conventional cell. After ≡ comes the shortest equivalent one."], "caution": "Some of these results are doubtful; see the notes after them.", "values": {"has_imaginary_modes": false, "highest_frequency_cm-1": 220, "optical_frequencies_at_gamma_cm-1": [41, 45, 66, 69, 76, 82, 92, 101, 106, 116, 117, 117, 118, 135, 135, 143, 144, 164, 166, 168, 176, 179, 180, 182, 187, 195, 213], "highest_longitudinal_frequency_at_gamma_cm-1": 219, "frequencies_at_zone_boundary_cm-1": {"q = (1, 0, 0) ≡ (0, 1, 0)": [25, 40, 48, 48, 49, 63, 64, 69, 75, 78, 101, 102, 106, 116, 122, 132, 138, 140, 143, 153, 160, 166, 172, 174, 180, 189, 190, 195, 204, 211], "q = (1/2, 1/2, 1/2)": [28, 41, 44, 54, 56, 64, 65, 68, 75, 93, 94, 96, 99, 119, 125, 126, 133, 137, 158, 159, 160, 164, 170, 174, 175, 188, 189, 191, 200, 211], "q = (0, 0, 1/2)": [34, 38, 39, 48, 61, 68, 72, 74, 82, 83, 87, 99, 115, 119, 122, 128, 132, 133, 153, 157, 161, 164, 175, 176, 177, 179, 190, 195, 199, 220], "q = (1, 0, 1/2) ≡ (0, 1, 1/2)": [36, 47, 48, 58, 61, 64, 64, 75, 83, 86, 86, 112, 123, 124, 125, 132, 136, 137, 139, 141, 163, 168, 169, 173, 182, 185, 188, 188, 193, 205], "q = (1/2, 1/2, 0)": [36, 48, 49, 60, 61, 64, 64, 74, 77, 81, 93, 103, 109, 115, 126, 136, 137, 139, 141, 155, 164, 168, 173, 175, 176, 180, 188, 193, 204, 207]}, "dispersion_cm-1": {"(ζ, 0, 0)": {"ζ = 0": [0, 0, 0, 45, 50, 66, 71, 76, 82, 92, 102, 106, 117, 117, 118, 123, 135, 143, 144, 155, 166, 168, 173, 177, 179, 182, 187, 195, 207, 213], "ζ = 1/2*": [32, 49, 52, 55, 58, 64, 71, 73, 79, 79, 90, 104, 107, 119, 120, 138, 140, 140, 149, 150, 161, 170, 170, 171, 175, 180, 187, 194, 202, 211], "ζ = 1": [25, 40, 48, 48, 49, 63, 64, 69, 75, 78, 101, 102, 106, 116, 122, 132, 138, 140, 143, 153, 160, 166, 172, 174, 180, 189, 190, 195, 204, 211]}, "(0, ζ, 0)": {"ζ = 0": [0, 0, 0, 41, 45, 69, 69, 76, 82, 100, 101, 106, 116, 117, 118, 128, 135, 143, 144, 161, 164, 166, 175, 176, 179, 180, 187, 195, 202, 213], "ζ = 1/2*": [10, 30, 35, 45, 55, 64, 68, 72, 76, 88, 99, 101, 107, 114, 120, 134, 138, 138, 150, 153, 166, 168, 172, 175, 182, 186, 186, 195, 203, 210], "ζ = 1": [25, 40, 48, 48, 49, 63, 64, 69, 75, 78, 101, 102, 106, 116, 122, 132, 138, 140, 143, 153, 160, 166, 172, 174, 180, 189, 190, 195, 204, 211]}, "(0, 0, ζ)": {"ζ = 0": [0, 0, 0, 41, 45, 66, 72, 76, 82, 92, 103, 106, 117, 117, 118, 132, 135, 143, 144, 144, 166, 168, 170, 179, 179, 182, 187, 195, 200, 218], "ζ = 1/4*": [23, 25, 43, 45, 45, 65, 70, 76, 82, 85, 96, 105, 114, 114, 128, 131, 131, 135, 150, 150, 166, 166, 170, 177, 179, 180, 191, 195, 199, 219], "ζ = 1/2": [34, 38, 39, 48, 61, 68, 72, 74, 82, 83, 87, 99, 115, 119, 122, 128, 132, 133, 153, 157, 161, 164, 175, 176, 177, 179, 190, 195, 199, 220]}}, "density_of_states": {"bin_width_cm-1": 20, "percent_of_modes": [0, 5, 11, 11, 10, 9, 12, 9, 16, 11, 6]}, "mean_frequency_cm-1": 122, "mean_frequency_by_element_cm-1": {"In": 108, "Se": 132}, "debye_temperature_of_the_mean_frequency_K": 235, "widest_gap_cm-1": 0, "zero_point_energy_meV_per_atom": 22.8, "vibrational_free_energy_meV_per_atom": {"50 K": 22, "100 K": 15, "200 K": -11, "298 K": -49, "600 K": -209, "1000 K": -481}, "vibrational_entropy_J_per_K_mol_atoms": {"50 K": 6.8, "100 K": 17.3, "200 K": 32.1, "298 K": 41.6, "600 K": 58.7, "1000 K": 71.4}, "isochoric_heat_capacity_J_per_K_mol_atoms": {"50 K": 10.9, "100 K": 19.0, "200 K": 23.2, "298 K": 24.1, "600 K": 24.7, "1000 K": 24.9}, "isochoric_specific_heat_at_298_K_J_per_g_K": 0.258, "mean_on_site_force_constant_N_per_m": {"In": 100, "Se": 92}, "rms_displacement_along_one_axis_at_298_K_Å": null, "rms_displacement_along_one_axis_at_0_K_Å": null, "rms_displacement_by_axis_at_298_K_Å": null}, "measured": ["Measured on In2Se3 (phase not stated): heat capacity 126 J/(mol K).", "Measured on In2Se3 (α_H (hexagonal)): heat capacity 121.1 J/(mol K) (298.15 K, extrapolated from data up to 285 K, calorimetry).", "Measured on In2Se3 (3-layer polytype, R3m): highest zone-centre phonon 247.5 cm⁻¹ (powder, Raman).", "Measured on In2Se3 (3-layer polytype, R3m): highest zone-centre phonon 250 cm⁻¹ (295 K, micro-Raman).", "Measured on In2Se3 (SOL-A): standard entropy 48.1 cal/(mol K) (298 K).", "Measured on In2Se3 (α): standard entropy 203.1 J/(mol K) (298.15 K, recommended mean of two calorimetric values).", "Measured on In2Se3 (phase not stated): standard entropy 201.3 J/(mol K), or 40.26 J/(K·mol of atoms) (298.15 K)."], "structure": {"cell": {"a": 6.817, "b": 11.848, "c": 6.868, "beta": 110.1}, "sites": [["In", "2a", 0, 0, 0], ["In", "2d", 0, 0.5, 0.5], ["In", "4g", 0, 0.347, 0], ["Se", "4i", 0.2486, 0, 0.7366], ["Se", "8j", 0.2447, 0.3376, 0.7663]], "relaxed_in": "r²SCAN+rVV10", "starting_structure": "a calculated one from the Alexandria database"}, "ground_state": {"method": "r²SCAN+rVV10", "program": "dft", "energy_above_hull_meV_per_atom": 22, "magnetic_order": "none"}, "notes_on_the_results": {"notes": ["No mode is imaginary at the wavevectors that were calculated. Between them the interpolation dips to 8i cm⁻¹ in a few modes, which is probably its own error. Calculated directly at q = (0, 1/3, 0), where it gave 8i, the lowest mode is 16 cm⁻¹.", "The zone's boundary is listed only where a wave doubles the cell. The softest mode there has 58% of its kinetic energy on In and 42% on Se.", "The spectrum has no gap wider than 6 cm⁻¹.", "The displacements are unsettled and may be far off, and the sums at 50 to 200 K are less sure than the rest, since they rest on the longest waves, which the interpolation makes too soft.", "The dispersion's lines are in the reciprocal axes of the conventional cell, and run from Γ up to the wave that doubles the primitive cell. A point with * is interpolated, which is least sure for the lowest branches, and can make a real mode imaginary. At ζ = 0 the longitudinal modes have their shift for that direction. Here the interpolation may well make the lowest modes too soft.", "The remaining notes are on the crystal's structure and ground state.", "The crystal lies 22 meV per atom above another structure of this formula, one built by analogy with a form of In₂S₃, in space group I4_1/amd.", "Another structure of this formula, a measured one (COD 2106380) in space group P6_1, lies 17 meV per atom below the crystal.", "At its size, the gap in r²SCAN+rVV10 is typically 20 to 40% too narrow, by our tests, and can be under half the real one."]}, "run_times": {"this_property": ["r²SCAN+rVV10 single point, 95 runs: from 11 s (10 atoms, 6×6×6 k-mesh) to 5.7 min (60 atoms, 36 k-points) on 16 vCPUs, summing to 85 min.", "r²SCAN DFPT permittivity and Born charges with their ground state (10 atoms, 180 k-points, further k-points of its own for the field's response): 2.5 min on 16 vCPUs (Intel Xeon).", "phonopy, phonon spectrum and thermal properties from given force constants (10 atoms): 4 s on 4 vCPUs (Intel Xeon).", "phonopy, phonon density of states from given force constants (10 atoms): 2 s on 4 vCPUs (AMD EPYC).", "phonopy, phonon dispersion from given force constants (10 atoms): 1 s on 4 vCPUs (Intel Xeon).", "Together these used 23 vCPU-hours."]}}